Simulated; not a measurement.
{"step": "cyclo[C(CH2O)CHCHCHCH]* + O* → cyclo[C(CHO)CHCHCHCH]* + OH*", "face": "Rh(100)", "about": "Part of a network of reactions for the thermal atomic layer deposition of Rh on itself. The slab was cut from the crystal at rev-vdW-DF2's lattice (a = 3.811 Å), and is 7.6 Å thick, with its lowest 60% of atoms held. In rev-vdW-DF2 its surface energy is 14% above that of the lowest face that was tried, (111). In rev-vdW-DF2's tests of this slab with Cl, CO and an adatom, a finer k-mesh than the energies' moved an energy of adsorption by up to 0.01 eV (0.6%), a wider cell (where the site was the same) by 0.007 eV (0.4%), and more held layers by 0.02 eV (1.1%), where the percentages are of those energies' mean size.", "method": "Plane-wave PAW DFT in our DFT code. rev-vdW-DF2 made the structures and vibrations, from starts that learned potentials proposed, and r²SCAN+rVV10, optB88-vdW and RPBE are single points on those structures. optB88-vdW is close kin to rev-vdW-DF2, so their agreement shows little, and RPBE has no dispersion, so it binds large fragments too weakly. A star marks what is adsorbed. Each fragment is alone in its cell on a clean face, where a film that grows is crowded and rough. Energies are electronic, with no zero-point energy unless they say so. The slab is Rh80, with its lowest 48 atoms held, in a cell of 1.16 nm² by 25 Å, with a dipole correction. Its k-mesh is 2×2 shifted for structures and 3×3 for energies, which are extrapolated from a Gaussian smearing of 0.2 eV. Each energy had a search for lower electronic states. rev-vdW-DF2's also tested for a magnet, and the other methods have spin only where it found one. Wavenumbers are with the slab held still, so by the reduced mass the stretch of a bond to one of its atoms is too low, by up to about half where that atom is much the lighter. Reactants and products are each at their lowest found, and apart, from runs that aren't among those timed here. Atoms count as bonded within 1.22 times the sum of their covalent radii plus 0.1 Å, and hollows of different stacking aren't told apart.", "search": "The learned potential PET-MAD began 18 scans and 40 guesses with the bonds half made, and refined the lowest, which it also tried at 24 other places. Another learned potential climbed from 32 copies of the lowest tops. DFT tried 4 of the lowest paths, and a lower one may exist. Moves between sites and conformers are taken to be faster than the step. One calculator jumped between all these structures, which is the likely cause of any warning on its trajectory's energy.", "known_errors": ["Against 15 barriers of small molecules on Ru, Rh, Ir and NiAl, derived from measurements (three are those of functionals that match molecular beams, one of them RPBE), the mean absolute error was 0.41 eV (46% of the mean size) in rev-vdW-DF2, 0.50 (55%) in r²SCAN+rVV10, 0.35 (39%) in optB88-vdW and 0.16 (18%) in RPBE. On average rev-vdW-DF2 put the 7 from the gas 0.56 eV (77%) too low, the 5 splittings on the surface 0.29 eV (31%) too low and the 3 recombinations 0.28 eV (22%) too high. In rev-vdW-DF2, 29 differences between them of over 0.2 eV (0.87 on average) were 58% off, and 86% had the right sign. So rev-vdW-DF2 missed our pass mark (0.2 eV and 25%, with differences under 50% off and 85% right in sign). RPBE met it. Trends between faces are barely tested. No measured case had a halogen, a precursor or a large ligand, or was on Mo or a silicide.", "A random 162 steps were searched again on PET-MAD alone, about three times as hard and from another seed. In rev-vdW-DF2 its top was over 0.1 eV lower (about 14% of a typical barrier) in 24, and that much higher in 11. Only 10 of the lower ones were converged saddles that lead to the products, and those were at most 0.5 eV lower.", "As a test of the program alone, VASP made r²SCAN+rVV10 single points on the same structures for 1099 steps of smaller fragments without spin. Its barriers differed from our DFT code's by a mean 0.004 eV (0.6% of their mean size), and by at most 0.03."], "outcome": "The top is a saddle that was converged on DFT's forces, with a negative curvature along its mode. DFT relaxations from its two sides gave the structures before and after it. Those could stop at 0.05 eV/Å, so either may be a shelf and no true minimum.", "top_above_the_reactants_eV": {"rev-vdW-DF2": 1.23, "r²SCAN+rVV10": 1.41, "optB88-vdW": 1.25, "RPBE": 1.15, "range": "0.26 eV, 21% of their mean size (0.18 eV without RPBE)"}, "reaction_energy_eV": {"rev-vdW-DF2": -0.23, "r²SCAN+rVV10": -0.24, "optB88-vdW": -0.22, "RPBE": -0.38, "range": "0.16 eV, 60% of their mean size (0.02 eV without RPBE)", "signs": "agree"}, "rates": {"about": "By transition-state theory, at kT/h over the highest in free energy of the top and the two sides, with no tunnelling, diffusion or count of equivalent paths. Where two fragments meet, a constant is per site, and is to be multiplied by both coverages. The adsorbate's atoms vibrate harmonically on a rigid slab, with imaginary modes and those under 50 cm⁻¹ raised to that, which understates the entropy of what is loosely bound.", "°C": [200, 300, 400], "forward": {"rev-vdW-DF2_zero_point_change_to_the_top_eV": -0.16, "rev-vdW-DF2_prefactor_over_the_top_at_300_°C_per_s": "5.6e+12", "log10_rate_constant_per_s": {"rev-vdW-DF2": [1.2, 3.3, 4.7], "r²SCAN+rVV10": [-0.6, 1.7, 3.4], "optB88-vdW": [1.0, 3.1, 4.6], "RPBE": [2.1, 4.0, 5.3], "range": [2.7, 2.3, 1.9], "range_without_RPBE": [1.8, 1.6, 1.3]}}, "backward": {"rev-vdW-DF2_zero_point_change_to_the_top_eV": -0.14, "rev-vdW-DF2_prefactor_over_the_top_at_300_°C_per_s": "1.9e+12", "log10_rate_constant_per_s": {"rev-vdW-DF2": [-1.7, 0.7, 2.4], "r²SCAN+rVV10": [-3.7, -0.9, 1.1], "optB88-vdW": [-1.8, 0.6, 2.4], "RPBE": [-2.5, 0.1, 1.9], "range": [2.0, 1.6, 1.3], "range_without_RPBE": [2.0, 1.6, 1.3]}}}, "in_rev-vdW-DF2": {"apart": {"cyclo[C(CH2O)CHCHCHCH]*": "O to 2 Rh; C to 2 Rh; C to 1 Rh (×4)", "O*": "O to 4 Rh", "OH*": "O to 2 Rh", "cyclo[C(CHO)CHCHCHCH]*": "O to 1 Rh; C to 1 Rh (×6)"}, "along_the_path": {"before": {"eV_against_the_top_on_the_structures_mesh": -1.09, "parting_C2–H3_Å": 1.1, "forming_H3–O14_Å": 3.67, "bonded": "O to 2 Rh (×2); C to 2 Rh; C to 1 Rh (×4)"}, "top": {"eV_against_the_top_on_the_structures_mesh": 0.0, "parting_C2–H3_Å": 1.35, "forming_H3–O14_Å": 1.27, "bonded": "O to 1 Rh; C to 1 Rh (×5); O to 2 Rh"}, "after": {"eV_against_the_top_on_the_structures_mesh": -1.31, "parting_C2–H3_Å": 2.7, "forming_H3–O14_Å": 0.98, "bonded": "O to 2 Rh (×2); C to 2 Rh (×2); C to 1 Rh (×4)"}}, "at_the_top": {"bonds_to_the_slab_Å": {"O1–Rh(s)": [2.01], "C5–Rh(s)": [2.11], "C6–Rh(s)": [2.11], "C8–Rh(s)": [2.18], "C10–Rh(s)": [2.22], "C12–Rh(s)": [2.35], "O14–Rh(s)": [1.98, 1.99]}, "own_bonds_Å": {"O1–C2": 1.35, "C2–H3": 1.35, "C2–C5": 1.5, "C5–C6": 1.5, "C6–C8": 1.48, "C8–C10": 1.47, "C5–C12": 1.46, "C10–C12": 1.44}, "bader_charge_e": -1.09, "bader_charges_e": {"O1": -0.96, "C2": 0.49, "C5": -0.08, "C6": -0.1, "C8": -0.1, "C10": -0.09, "C12": -0.1, "O14": -0.81}, "work_function_eV": {"clean": 5.37, "with_it": 4.74}, "d_band_centre_of_the_bonded_atoms_when_clean_eV": -1.69, "largest_move_of_a_slab_atom_Å": 0.12, "wavenumbers_cm-1": "1467i 96 107 113 219 272 285 347 354 370 397 403 443 559 576 604 684 745 751 767 795 855 867 922 946 968 1019 1097 1128 1151 1207 1221 1236 1253 1301 1311 1339 2850 3006 3036 3086 3098", "structure_Å": "O1 0.00 0.00 2.03; C2 0.51 1.16 2.49; H3 1.79 1.14 2.05; H4 0.71 1.13 3.59; C5 -0.12 2.43 2.01; C6 -1.60 2.67 1.98; H7 -2.26 2.00 2.54; C8 -1.81 4.14 2.03; H9 -2.66 4.54 2.59; C10 -0.49 4.77 2.12; H11 -0.34 5.75 2.58; C12 0.52 3.74 2.10; H13 1.54 3.87 2.45; O14 2.92 1.00 1.50; Rh(s) 0.34 -0.41 0.09; Rh(s) 0.38 2.31 -0.04; Rh(s) -2.29 2.29 0.01; Rh(s) -2.30 4.96 0.07; Rh(s) 0.41 5.00 0.11; Rh(s) 3.09 -0.43 0.12; Rh(s) 3.12 2.36 0.07"}}, "run_times": ["a search for a fragment's poses with the learned potential PET-MAD (93 atoms): 1,229 s on 16 vCPUs (Intel Xeon).", "a search for a step's saddles with the learned potential PET-MAD (94 atoms): 2,384 s on 16 vCPUs (AMD EPYC).", "rev-vdW-DF2 search for a saddle and its ends in our DFT code, with the learned potential PET-MAD choosing the steps, 2 runs (94 atoms): 1,002 to 1,708 s each on 16 vCPUs (Intel Xeon).", "rev-vdW-DF2 relaxation of a slab in our DFT code (80 atoms): 67 s on 16 vCPUs (Intel Xeon).", "rev-vdW-DF2 single point on a slab in our DFT code, with a search for lower electronic states, 3 runs (80 to 94 atoms): 36 to 791 s each on 16 vCPUs (AMD EPYC, Intel Xeon).", "r²SCAN+rVV10 single point on a slab in our DFT code, with a search for lower electronic states, 2 runs (80 to 94 atoms): 157 to 477 s each on 16 vCPUs (AMD EPYC).", "optB88-vdW single point on a slab in our DFT code, with a search for lower electronic states, 2 runs (80 to 94 atoms): 99 to 129 s each on 16 vCPUs (AMD EPYC, Intel Xeon).", "RPBE single point on a slab in our DFT code, with a search for lower electronic states, 2 runs (80 to 94 atoms): 120 to 153 s each on 16 vCPUs (Intel Xeon).", "searches for saddles and their ends with a learned potential, and not DFT (94 atoms): 25 s on one shared H100.", "rev-vdW-DF2 force constants of an adsorbate by finite differences in our DFT code, 3 runs (94 atoms): 558 to 1,586 s each on 16 vCPUs (AMD EPYC, Intel Xeon)."]}